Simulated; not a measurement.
{"formula": "KY(CO3)2", "space_group": "C2/c", "property": "Bader charges", "method": {"name": "r²SCAN, with Bader's analysis of the density", "program": "our DFT code", "known_error": "In our tests on over 100 crystals, our DFT code's and VASP's mean charges of an element differed by 0.01 e in the median, and by about 0.3 e at most, in perchlorates, where our DFT code's match a calculation with all the electrons."}, "notes": ["A Bader charge is not an oxidation state: in a salt it's usually smaller, and in an alloy it also counts how the atoms share the space.", "Our own script averages the atoms' charges, and gives any maximum of the density on a bond between two like atoms of a non-metal or metalloid to those atoms.", "The remaining notes are on the crystal's structure and ground state.", "The gap in r²SCAN is typically 20 to 30% too narrow, by our tests."], "structure": {"cell": {"a": 8.388, "b": 9.565, "c": 6.908, "beta": 110.18}, "sites": [["K", "4e", 0, 0.1234, 0.25], ["Y", "4e", 0, 0.5945, 0.25], ["C", "8f", 0.2311, 0.3756, 0.2549], ["O", "8f", 0.0848, 0.3826, 0.105], ["O", "8f", 0.1739, 0.2302, 0.7233], ["O", "8f", 0.2317, 0.0212, 0.619]], "relaxed_in": "r²SCAN", "starting_structure": "a calculated one from the Materials Project"}, "values": {"mean_charges_e": {"K": 0.89, "Y": 2.35, "C": 2.37, "O": -1.33}, "mean_basin_volumes_Å3": {"K": 19.2, "Y": 12.1, "C": 3.1, "O": 15.4}}, "ground_state": {"method": "r²SCAN", "program": "our DFT code", "energy_above_hull_meV_per_atom": 0, "magnetic_order": "none"}, "run_times": {"this_property": ["Our DFT code, r²SCAN single point with Bader charges (20 atoms, 160 k-points): 17 s on 16 vCPUs (Intel Xeon)."]}}